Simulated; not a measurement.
{"formula": "BaCaAg17", "space_group": "R3m", "property": "orbital make-up of the electronic states", "method": {"name": "r²SCAN, with Löwdin's projections of the states", "program": "our DFT code", "known_error": "In our tests on 61 crystals, our DFT code and VASP agreed within 0.05 eV on a centre and 1 point on a share nine times in ten, but another choice of orbitals often changes a share by 10 to 60% of itself, and typically moves a centre by 0.1 eV, or by 0.3 for an early metal's d and 0.7 for a metal's p."}, "notes": ["Our DFT code projects the states on free atoms' orbitals, made orthogonal by Löwdin's method, and our own script averages over energy, so counts and shares are approximate.", "A shell's centre is the mean energy of the middle 80% of its filled states, over all its element's atoms, and its marks are the means around their 10% and 90% points. Its count includes its share of the bonds, so a formally empty shell has one too.", "Energies are from the Fermi level, and states are counted down to −12 eV, or −17 for Ba 5p. A shell may have gaps between its marks, so its centre is a mean and needn't be a level. Weight in a distant band can pull a mark far out, and the centre too.", "Densities of states are of both spins, and are converged to about 5%, except beside narrow peaks and in dips. Those at the Fermi level are averaged over about 0.1 eV, so beside a steep edge they take in its tail.", "The empty d shells of Ba and Ca are projected on for the shares, and not for the counts.", "The d shells of Ba and Ca are wide enough to take in part of the neighbours' states, so their weight at the Fermi level can be too high.", "These states are calculated without spin–orbit coupling, which would split Ba 5p."], "caution": "Some of these results are doubtful; see the notes after them.", "structure": {"cell": {"a": 9.663, "c": 14.147}, "sites": [["Ba", "3a", 0, 0, 0.0005], ["Ca", "3a", 0, 0, 0.3201], ["Ag", "3a", 0, 0, 0.5561], ["Ag", "3a", 0, 0, 0.7523], ["Ag", "9b", 0.1675, 0.8325, 0.4923], ["Ag", "9b", 0.1695, 0.8305, 0.1455], ["Ag", "9b", 0.169, 0.831, 0.8392], ["Ag", "18c", 0.0371, 0.3672, 0.3252]], "relaxed_in": "r²SCAN", "starting_structure": "a calculated one from the Alexandria database"}, "values": {"filled_shells": {"Ba 5p": {"electrons_per_atom": 6.0, "centre_eV": -13.98, "lower_mark_eV": -14.0, "upper_mark_eV": -13.8}, "Ag 4d": {"electrons_per_atom": 9.9, "centre_eV": -4.84, "lower_mark_eV": -6.1, "upper_mark_eV": -3.6}}, "states_at_the_fermi_level_per_eV_per_atom": 0.25, "mean_states_per_eV_per_atom_in_ranges_from_the_fermi_level": {"−1.5 to 0 eV": 0.26, "−0.3 to 0 eV": 0.26, "0 to 0.3 eV": 0.32, "0 to 1.5 eV": 0.4}, "shares_at_the_fermi_level_percent": {"Ag 4d": 11, "Ba 5d": 10, "Ca 3d": 6, "the rest": 73}, "states_at_the_fermi_level_per_eV_per_atom_of_its_element": {"Ba 5d": 0.46, "Ca 3d": 0.29, "Ag 4d": 0.031}}, "ground_state": {"method": "r²SCAN", "program": "our DFT code", "energy_above_hull_meV_per_atom": 13, "magnetic_order": "none"}, "notes_on_the_results": {"notes": ["Within 1.5 eV of the Fermi level the density of states, per eV and atom and averaged over about 0.1 eV, is highest (0.50) at +0.95 eV. Within 1.5 eV of the Fermi level it is lowest (0.22) at −1.25 eV.", "The rest of the states lies in shells that aren't named, such as most elements' outer s, or in no orbital, as between the atoms. At the Fermi level it is so large that the named shells are a poor description. Most metals' empty p shells aren't projected on, so their neighbours' counts and shares take in part of that weight."]}, "run_times": {"this_property": ["Our DFT code, r²SCAN single point with density of states, 2 runs (19 atoms, 5×5×5 k-mesh, 9×9×9 k-mesh for the density of states): 93 s to 3.1 min each on 16 vCPUs (Intel Xeon).", "Of these, the runs added for the analysis of the shells (methods run: r²SCAN) used 25 vCPU-minutes.", "Of these, the runs added for the analysis of the Fermi level (methods run: r²SCAN) used 49 vCPU-minutes.", "A calculation may also rest on runs that weren't added for it."]}}